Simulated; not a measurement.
{"material": "amorphous Si₃₉Ge₂₅S₃₆", "family": "selector and phase-change alloys", "design": {"base": "Ge", "second": "Si", "second_percent": 39, "third": "S", "third_percent": 36, "fourth": null, "fourth_percent": 0}, "nominal_atomic_percent": {"Ge": 25.0, "S": 36.0, "Si": 39.0}, "method": "One cell of this glass, which learned potentials quenched from the melt and DFT then relaxed. One cell's values scatter about the glass's. The melts were cooled under a load, which was chosen to bring six trial glasses near their measured densities. So fast a quench leaves more disorder than a real glass has, and the composition may really crystallise or unmix. VASP then calculated the cells in r²SCAN+rVV10 at one k-point, without spin. A cell counts as relaxed if no force is over 0.15 eV/Å. A learned potential proposes how the ions follow a strain or a field, and directions in which it slides are pinned. That can leave one cell's modulus a fifth too high. The moduli are Voigt's averages, an upper bound. Neighbours are counted within 0.4 Å of the sum of their covalent radii but not across four-membered rings, and their means are over the atoms. The mean bond length averages each kind of bond's median. The formation energy is from the elements' crystals and molecules, whose runs had their own cutoff and k-meshes, with no correction. The electrons' responses are plain r²SCAN's. The spectrum is of independent electrons on a finer mesh, with the empty bands raised by HSE06's shift. Tauc's line is fitted where α is 100,000 to 400,000 per cm. The index is at 1550 nm, from that spectrum alone. The index leaves out the defects' absorption, below the Tauc gap or under 0.25 eV in r²SCAN. A nearly gapless cell's index can be a fifth from the others'.", "check_against_measurements": {"summary": "Against measurements on chalcogenide films and glasses, this method's mean error, and its root-mean-square error in a change, were: density 3% low and 4% (32 cases, and 1 with no value); Young's modulus 14% low and 20% (32 cases); index 7% high and 11% (18 cases); dielectric constant κ 4% high and 24% (8 cases, and 2 with no value); Tauc gap 22% low and 29% (27 cases). Over amorphous materials of all sorts, they were 1% high and 2% for 50 bond lengths, and 1% high and 13% for 53 coordination numbers. Between like materials the Tauc gap did no better than predicting no change. There were too few cases to judge dielectric constant κ. No formation energy or thermal conductivity was compared.", "properties": {"density": {"bar": "met", "least_change_taken_as_resolved": "10%"}, "Young's modulus": {"bar": "missed, with an error in a change of 20%, against a bar of 13% and 44% for predicting no change", "least_change_taken_as_resolved": "22%"}, "refractive index": {"bar": "missed, with an error in a change of 11%, against a bar of 3.5% and 22% for predicting no change", "least_change_taken_as_resolved": "13%"}, "mean bond length": {"bar": "missed, with an error in a change of 2.7% among films, against a bar of 2% and 22% for predicting no change", "least_change_taken_as_resolved": "4%"}, "mean coordination number": {"bar": "missed, with an error in a change of 13% (15% among films), against a bar of 10% and 69% for predicting no change", "least_change_taken_as_resolved": "17%"}}, "failed": {"Tauc gap, between like materials": "an error in a change of 29%, against a bar of 9% and 24% for predicting no change"}}, "atoms_in_the_cell": {"Ge": 25, "S": 36, "Si": 39}, "density_g_per_cm3": 3.042, "youngs_modulus_gpa": 67.576, "mean_coordination": 3.28, "mean_bond_length_angstrom": 2.311, "formation_energy_ev_per_atom": -0.181, "bulk_modulus_gpa": 42.131, "shear_modulus_gpa": 27.411, "failures": [], "structure_from_the_learned_potential": {"cubic_cell_side_angstrom": 13.11, "positions_angstrom": {"Ge": [[0.163, 8.603, 12.718], [9.998, 0.188, 11.16], [0.346, 9.62, 9.052], [5.977, 0.566, 4.232], [4.923, 11.554, 0.445], [1.361, 10.855, 12.464], [0.005, 0.322, 7.986], [11.034, 8.763, 3.335], [2.703, 12.171, 10.79], [6.837, 1.742, 6.304], [8.713, 11.67, 1.758], [5.092, 11.758, 11.131], [1.472, 8.332, 1.851], [10.836, 8.994, 12.639], [1.207, 6.612, 3.776], [6.576, 4.746, 1.687], [12.778, 12.433, 0.184], [10.513, 7.169, 5.17], [12.01, 5.701, 3.68], [12.455, 9.531, 6.681], [1.614, 11.742, 8.717], [10.434, 11.556, 12.979], [2.352, 1.474, 11.048], [2.813, 10.572, 1.332], [9.998, 10.902, 3.65]], "S": [[8.46, 12.542, 9.717], [7.586, 6.114, 6.977], [4.222, 6.998, 7.3], [5.581, 3.486, 11.781], [1.083, 3.616, 5.654], [12.947, 6.854, 11.235], [2.888, 8.067, 10.283], [2.661, 9.275, 5.569], [5.672, 9.876, 3.482], [2.388, 4.83, 9.996], [8.02, 3.489, 9.197], [11.32, 10.716, 9.583], [4.852, 3.014, 8.405], [4.571, 6.035, 2.724], [8.319, 7.57, 3.926], [9.597, 5.518, 11.661], [0.982, 6.624, 7.55], [6.117, 6.309, 10.089], [4.919, 7.607, 13.023], [12.748, 2.971, 0.326], [6.846, 1.498, 0.828], [8.931, 0.25, 6.139], [4.203, 4.347, 5.501], [9.408, 1.939, 2.86], [9.399, 2.166, 12.18], [3.191, 1.032, 6.259], [7.855, 9.202, 11.779], [7.204, 4.083, 3.846], [11.383, 3.286, 9.458], [13.069, 9.709, 2.893], [11.035, 2.742, 5.693], [10.128, 7.384, 8.947], [6.016, 13.063, 7.83], [3.09, 3.858, 0.649], [8.602, 9.851, 7.188], [11.553, 5.797, 1.457]], "Si": [[12.788, 11.816, 6.04], [8.486, 11.282, 5.46], [12.512, 3.416, 4.257], [4.834, 0.744, 0.977], [3.94, 2.304, 12.586], [6.573, 9.507, 8.187], [7.747, 0.606, 2.525], [2.593, 2.939, 2.542], [10.299, 7.541, 1.399], [6.643, 10.45, 1.609], [2.734, 6.547, 8.748], [10.282, 1.096, 4.61], [1.828, 11.246, 5.156], [0.994, 7.957, 5.799], [6.207, 9.78, 10.488], [6.848, 8.458, 0.462], [0.121, 1.37, 12.042], [4.937, 7.884, 10.906], [6.628, 7.383, 5.4], [1.535, 2.055, 7.175], [2.958, 4.867, 3.843], [2.287, 12.22, 3.053], [5.253, 11.139, 7.024], [11.711, 12.483, 4.087], [6.236, 2.586, 9.992], [6.204, 11.39, 4.906], [6.505, 0.222, 9.967], [5.726, 5.451, 4.477], [3.847, 0.934, 3.062], [8.062, 6.878, 1.79], [11.898, 1.243, 10.015], [2.769, 2.92, 9.081], [6.194, 7.166, 8.135], [0.172, 13.065, 2.436], [3.067, 12.056, 6.881], [9.632, 3.607, 10.643], [10.656, 9.31, 8.183], [10.85, 7.204, 10.983], [0.304, 2.285, 2.304]]}}, "structure_relaxed_by_dft": {"cubic_cell_side_angstrom": 13.044, "positions_angstrom": {"Ge": [[0.216, 8.537, 12.664], [9.912, 0.186, 11.062], [0.225, 9.53, 9.147], [5.965, 0.591, 4.167], [4.889, 11.501, 0.411], [1.364, 10.783, 12.387], [13.009, 0.316, 7.947], [11.027, 8.712, 3.399], [2.696, 12.05, 10.686], [6.832, 1.806, 6.209], [8.678, 11.566, 1.73], [5.081, 11.678, 11.028], [1.5, 8.307, 1.882], [10.822, 8.962, 12.605], [1.296, 6.571, 3.785], [6.779, 4.665, 1.684], [12.69, 12.331, 0.167], [10.562, 7.122, 5.235], [12.012, 5.671, 3.67], [12.387, 9.437, 6.662], [1.542, 11.608, 8.658], [10.35, 11.493, 12.873], [2.354, 1.437, 10.98], [2.803, 10.505, 1.312], [9.961, 10.847, 3.656]], "S": [[8.394, 12.521, 9.58], [7.516, 6.075, 6.923], [4.118, 6.781, 7.255], [5.542, 3.524, 11.738], [1.063, 3.6, 5.654], [12.913, 6.716, 11.295], [2.855, 8.1, 10.205], [2.708, 9.22, 5.63], [5.588, 9.835, 3.465], [2.336, 4.807, 10.044], [7.981, 3.49, 9.126], [11.13, 10.731, 9.493], [4.786, 3.069, 8.36], [4.699, 5.941, 2.646], [8.293, 7.625, 3.965], [9.53, 5.508, 11.646], [0.9, 6.587, 7.581], [6.016, 6.267, 10.051], [4.83, 7.631, 12.957], [12.63, 2.953, 0.31], [6.795, 1.447, 0.74], [8.889, 0.274, 6.093], [4.297, 4.233, 5.38], [9.416, 1.885, 2.739], [9.334, 2.149, 12.117], [3.143, 1.029, 6.231], [7.825, 9.126, 11.72], [7.379, 4.113, 3.9], [11.339, 3.303, 9.421], [13.041, 9.686, 2.941], [10.899, 2.811, 5.639], [10.157, 7.309, 8.898], [5.937, 0.023, 7.752], [3.044, 3.851, 0.651], [8.52, 9.75, 7.108], [11.397, 5.728, 1.477]], "Si": [[12.736, 11.728, 6.002], [8.42, 11.237, 5.437], [12.454, 3.378, 4.237], [4.779, 0.745, 0.948], [3.915, 2.32, 12.508], [6.486, 9.389, 8.065], [7.721, 0.585, 2.438], [2.548, 2.924, 2.535], [10.253, 7.551, 1.447], [6.581, 10.391, 1.606], [2.668, 6.51, 8.763], [10.235, 1.128, 4.559], [1.853, 11.163, 5.123], [1.041, 7.89, 5.824], [6.231, 9.727, 10.375], [6.791, 8.411, 0.462], [0.117, 1.344, 11.978], [4.9, 7.887, 10.845], [6.572, 7.42, 5.389], [1.503, 2.054, 7.158], [3.082, 4.856, 3.742], [2.283, 12.138, 3.028], [5.194, 11.111, 7.009], [11.666, 12.45, 4.082], [6.172, 2.64, 9.938], [6.14, 11.345, 4.878], [6.451, 0.278, 9.881], [5.824, 5.432, 4.469], [3.814, 0.934, 3.044], [8.022, 6.914, 1.854], [11.823, 1.245, 9.961], [2.719, 2.941, 9.05], [6.085, 7.074, 8.076], [0.165, 12.975, 2.408], [3.024, 11.991, 6.864], [9.571, 3.611, 10.594], [10.57, 9.262, 8.13], [10.837, 7.156, 10.952], [0.269, 2.254, 2.271]]}}, "run_times": ["melt and quench on a learned NEP in LAMMPS, and an anneal on PET-MAD-S 1.6, 6 runs (100 atoms): 1,115 to 1,216 s each on 4 vCPUs (AMD EPYC).", "r²SCAN+rVV10 relaxation in VASP, 6 runs (100 atoms): 193 to 532 s each on 16 vCPUs (AMD EPYC, Intel Xeon).", "r²SCAN response to a field in VASP, 4 runs (100 atoms): 856 to 1,923 s each on 16 vCPUs (AMD EPYC, Intel Xeon).", "r²SCAN+rVV10 force constants in VASP, 4 runs (100 atoms): 270 to 729 s each on 16 vCPUs (AMD EPYC, Intel Xeon).", "r²SCAN+rVV10 elastic constants in VASP, 6 runs (100 atoms): 601 to 1,059 s each on 16 vCPUs (AMD EPYC, Intel Xeon).", "HSE06 levels in VASP, 4 runs (100 atoms): 80 to 102 s each on 16 vCPUs (AMD EPYC, Intel Xeon).", "r²SCAN optical spectrum in VASP, 4 runs (100 atoms): 303 to 732 s each on 16 vCPUs (AMD EPYC)."]}